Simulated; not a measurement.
{"formula": "NbCoRuIr", "space_group": "Pmmm", "property": "relaxed structure and formation energy", "method": {"name": "r²SCAN", "program": "dft", "known_error": "On magnetic metals in our tests, it missed measured formation enthalpies by 0.08 eV per atom and volumes by 2% on average. Its competing phases and elements may have used any of our builds. Put on one zero, their energies agreed within 0.13 meV per atom in nine of ten, but about one magnetic run in fifty ended in another state."}, "notes": ["A learned potential took the relaxation's first steps, and DFT finished it. No distortion of lower symmetry was looked for, except any that an order of spins or orbitals brings, so the crystal may be unstable against one.", "The values with spin–orbit coupling rest on a further run, with no atom moved and the spins started along c. All the others leave it out.", "The hull is built from a list of measured and predicted phases of these elements, in the same method. Most of those were relaxed by a learned potential and then loosely by DFT, which in a few left the potential's cell as it was.", "In our tests the cohesive energies of 22 transition metals missed by 0.4 eV per atom on average, and a compound carries its elements' errors in proportion.", "The states at the Fermi level are averaged over about 0.1 eV.", "Our list of phases has no other structure of this formula, so none was compared.", "r²SCAN puts the magnetic metals Cr, Fe and Co too low in energy beside many of their compounds, so one that has been made can seem unstable, most of all where that element is among its competing phases. In our tests, the formation energies of CoSb, Co₂P, Zr₂Co, HfCo₂, FeGe, FeSi and Cr₃Si lay about 0.1 to 0.2 eV per atom above measured ones, but those of Pt's alloys with Cr or Fe (CrPt₃, FePt, FePt₃ and Fe₃Pt) lay about as far below.", "r²SCAN can give a metal moments that are too large, or that the real one lacks, and can choose the wrong order."], "structure": {"cell": {"a": 3.733, "b": 3.856, "c": 3.873}, "sites": [["Nb", "1a", 0, 0, 0], ["Co", "1g", 0, 0.5, 0.5], ["Ru", "1f", 0.5, 0.5, 0], ["Ir", "1d", 0.5, 0, 0.5]], "relaxed_in": "r²SCAN", "before_relaxation": {"source": "a calculated one from the Alexandria database", "space_group": "Pmmm", "cell": {"a": 3.802, "b": 3.829, "c": 3.885}, "sites": [["Nb", "1a", 0, 0, 0], ["Co", "1g", 0, 0.5, 0.5], ["Ru", "1f", 0.5, 0.5, 0], ["Ir", "1d", 0.5, 0, 0.5]]}}, "values": {"formation_energy_eV_per_atom": -0.308, "energy_above_hull_meV_per_atom": 55, "cohesive_energy_eV_per_atom": 6.45, "band_gap_eV": 0.0, "states_at_fermi_level_per_eV_per_atom": 0.65, "unenhanced_sommerfeld_coefficient_mJ_per_K2_per_mol_of_atoms": 1.53, "density_g_per_cm3": 13.26, "volume_Å3_per_atom": 13.94, "magnetic_order": "antiferromagnetic", "kind_of_order_is_decided_in_this_method": true, "net_moment_μB_per_formula_unit": 0.0, "formation_energy_with_spin_orbit_eV_per_atom": -0.309, "band_gap_with_spin_orbit_eV": 0.0, "states_at_fermi_level_with_spin_orbit_per_eV_per_atom": 0.66, "dimensions_of_bonding": 3, "is_polar": false, "nearest_neighbours_Å": {"Co–Ir": 2.68, "Nb–Ru": 2.68}, "neighbours": {"Nb": "4 Ru at 2.68 Å, 4 Ir at 2.69 Å and 4 Co at 2.73 Å [cuboctahedron]", "Co": "4 Ir at 2.68 Å, 4 Ru at 2.69 Å and 4 Nb at 2.73 Å [cuboctahedron]", "Ru": "4 Nb at 2.68 Å, 4 Co at 2.69 Å and 4 Ir at 2.73 Å [cuboctahedron]", "Ir": "4 Co at 2.68 Å, 4 Nb at 2.69 Å and 4 Ru at 2.73 Å [cuboctahedron]"}, "shortest_distances_of_other_pairs_Å": {"Nb–Nb": 3.73, "Co–Co": 3.73, "Ru–Ru": 3.73, "Ir–Ir": 3.73}, "lowest_mixture_of_other_formulas": [{"formula": "Nb2RuIr3", "space_group": "Cmmm", "share_of_atoms": 0.5, "formation_energy_eV_per_atom": -0.595, "structure_is_from": "Alexandria"}, {"formula": "Co", "share_of_atoms": 0.25}, {"formula": "Nb3Ru5", "space_group": "Pbam", "share_of_atoms": 0.222, "formation_energy_eV_per_atom": -0.292, "structure_is_from": "our own calculations"}, {"formula": "Ru", "share_of_atoms": 0.028}], "energy_above_that_mixture_meV_per_atom": 55}, "notes_on_the_results": {"notes": ["The formation energy is relative to bcc Nb, ferromagnetic fcc Co (lower in r²SCAN than its usual form), hcp Ru and fcc Ir."]}, "run_times": {"relaxation_and_ground_state": ["The learned potential PET-OMat, first guess at the structure, which DFT may not use (4 atoms): 7 s on 4 vCPUs (AMD EPYC).", "r²SCAN single point, 17 runs: from 6 s (4 atoms, 588 k-points, light settings) to 19 s (8 atoms, 7×7×7 k-mesh, spin-polarised, light settings) on 4 vCPUs (AMD EPYC), summing to 3.5 min.", "r²SCAN single point (8 atoms, 800 k-points, spin-polarised): 12 s on 16 vCPUs (AMD EPYC).", "r²SCAN relaxation, 6 runs (spin-polarised): from 9 s (4 atoms, 640 k-points, 5 steps) to 35 s (4 atoms, 3,744 k-points, 5 steps) on 16 vCPUs (AMD EPYC), summing to 2.2 min.", "r²SCAN single point with band energies (8 atoms, 800 k-points, bands at 304 k-points, spin-polarised): 14 s on 16 vCPUs (AMD EPYC).", "r²SCAN single point with density of states (8 atoms, 160 k-points, 1,280-point k-mesh for the density of states, spin-polarised): 18 s on 16 vCPUs (AMD EPYC).", "r²SCAN+SOC single point with density of states (8 atoms, 160 k-points, 1,280-point k-mesh for the density of states): 24 s on 16 vCPUs (AMD EPYC).", "Together these used 67 vCPU-minutes."]}}